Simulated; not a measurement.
{"formula": "Cs4Zr3Se14", "space_group": "C2/c", "property": "relaxed structure and formation energy", "method": {"name": "r²SCAN+rVV10", "program": "dft"}, "notes": ["A learned potential took the relaxation's first steps, and DFT finished it. No distortion of lower symmetry was looked for, except any that an order of spins or orbitals brings, so the crystal may be unstable against one.", "The hull is built from a list of measured and predicted phases of these elements, in the same method. Most of those were relaxed by a learned potential and then loosely by DFT, which in a few left the potential's cell as it was.", "In our tests the cohesive energies of 22 transition metals missed by 0.4 eV per atom on average, and a compound carries its elements' errors in proportion.", "A label such as Cs1 counts that element's sites, in the structure's order.", "The formation energy is relative to bcc Cs, ω-Zr (lower in r²SCAN+rVV10 than its usual form) and trigonal Se.", "Our list of phases has no other structure of this formula, so none was compared.", "The gap in r²SCAN+rVV10 is typically 20 to 30% too narrow, by our tests."], "values": {"formation_energy_eV_per_atom": -1.233, "energy_above_hull_meV_per_atom": 0, "cohesive_energy_eV_per_atom": 4.04, "band_gap_eV": 1.74, "gap_is_direct": true, "least_direct_gap_eV": 1.74, "density_g_per_cm3": 4.73, "volume_Å3_per_atom": 31.95, "magnetic_order": "none", "dimensions_of_bonding": 3, "is_polar": false, "nearest_neighbours_Å": {"Se–Se": 2.38, "Zr–Se": 2.57, "Cs–Se": 3.53}, "neighbours": {"Cs1 and Cs2": "10 Se at 3.53 to 4.01 Å [more Se from 4.69 Å]", "Zr1": "8 Se at 2.70 to 2.84 Å", "Zr2": "7 Se at 2.57 to 2.88 Å", "Se1 and Se5": "1 Se at 2.39 to 2.42 Å, 1 Zr at 2.71 to 2.74 Å (Se–Se–Zr 63 to 65°) and 3 Cs at 3.58 to 3.75 Å", "Se2 and Se4": "1 Se at 2.39 to 2.42 Å, 2 Zr at 2.70 to 2.88 Å and 2 Cs at 3.57 to 4.00 Å", "Se3": "1 Se at 2.38 Å, 2 Zr at 2.74 and 2.84 Å and 3 Cs (1 at 3.81, 1 at 3.91 and 1 at 3.98 Å)", "Se6": "1 Se at 2.38 Å, 1 Zr at 2.64 Å (Se–Se–Zr 66°) and 4 Cs at 3.59 to 4.01 Å", "Se7": "2 Zr at 2.57 and 2.72 Å (88° apart) and 3 Cs (1 at 3.53, 1 at 3.86 and 1 at 3.92 Å)"}, "shortest_distances_of_other_pairs_Å": {"Zr–Zr": 3.67}, "lowest_mixture_of_other_formulas": [{"formula": "CsZr2Se6", "space_group": "Immm", "share_of_atoms": 0.571, "formation_energy_eV_per_atom": -1.381, "structure_is_from": "our own calculations"}, {"formula": "Cs2Se5", "space_group": "P2_12_12_1", "share_of_atoms": 0.333, "formation_energy_eV_per_atom": -0.75, "structure_is_from": "the Materials Project"}, {"formula": "Cs2ZrSe3", "space_group": "Cmcm", "share_of_atoms": 0.095, "formation_energy_eV_per_atom": -1.641, "structure_is_from": "the Materials Project"}], "energy_above_that_mixture_meV_per_atom": -38}, "measured": ["Measured at 153 K: a = 22.826 Å, b = 8.841 Å, c = 14.278 Å and β = 111.46° (Huang and Ibers, Inorganic Chemistry, 2001; COD 4319610). The relaxed volume is 0.1% larger. In the measured cell, the relaxed fractional coordinates put every atom within 0.10 Å of its measured place.", "Measured: volume 31.93 Å³/atom (153 K, diffraction)."], "structure": {"cell": {"a": 22.662, "b": 8.846, "c": 14.317, "beta": 110.75}, "sites": [["Cs", "8f", 0.0613, 0.2506, 0.1526], ["Cs", "8f", 0.2043, 0.3223, 0.61], ["Zr", "4e", 0, 0.744, 0.25], ["Zr", "8f", 0.1674, 0.2517, 0.9155], ["Se", "8f", 0.0414, 0.3353, 0.6007], ["Se", "8f", 0.0637, 0.9126, 0.4222], ["Se", "8f", 0.0807, 0.4821, 0.8704], ["Se", "8f", 0.1015, 0.1439, 0.7159], ["Se", "8f", 0.1464, 0.0537, 0.3951], ["Se", "8f", 0.1749, 0.483, 0.3352], ["Se", "8f", 0.2185, 0.2807, 0.1058]], "relaxed_in": "r²SCAN+rVV10", "before_relaxation": {"source": "a measured one from the Crystallography Open Database", "space_group": "C2/c", "cell": {"a": 22.826, "b": 8.841, "c": 14.278, "beta": 111.46}, "sites": [["Cs", "8f", 0.0617, 0.2447, 0.1521], ["Cs", "8f", 0.2038, 0.3206, 0.6099], ["Zr", "4e", 0, 0.7391, 0.25], ["Zr", "8f", 0.1676, 0.2513, 0.9162], ["Se", "8f", 0.0405, 0.3455, 0.6016], ["Se", "8f", 0.065, 0.9132, 0.4212], ["Se", "8f", 0.0821, 0.4841, 0.8712], ["Se", "8f", 0.0997, 0.1523, 0.7128], ["Se", "8f", 0.1471, 0.0524, 0.3956], ["Se", "8f", 0.1748, 0.4826, 0.3349], ["Se", "8f", 0.2195, 0.2828, 0.1062]]}}, "notes_on_the_results": {"notes": ["Through its 8 Se, Zr1 shares faces with 2 Zr. Through its 7 Se, Zr2 shares a face with 1 Zr, and an edge with 1 Zr. That count leaves out Cs.", "The relaxed crystal is itself among the listed phases, one from the Materials Project, and the Materials Project or the COD lists a sample in its space group.", "No moments survive from a start with parallel spins.", "The band gap is direct, at Γ. The conduction bands are as low at a point near k = (0.17, 0.3, −0.17), to within 0.01 eV. Here k is in the reciprocal axes of the conventional cell."], "on_the_method": {"known_error": "On compounds with a large volume per atom in our tests, it missed measured formation enthalpies by 0.06 eV per atom and volumes by 1.7% on average. Its competing phases and elements may have used any of our builds. Put on one zero, their energies agreed within 0.13 meV per atom in nine of ten, but about one magnetic run in fifty ended in another state."}}, "run_times": {"relaxation_and_ground_state": ["The learned potential PET-MAD, first guess at the structure, which DFT may not use (42 atoms): 14 s on 4 vCPUs (AMD EPYC).", "r²SCAN+rVV10 single point, 2 runs (42 atoms): 17 s (36 k-points) and 34 s (9 k-points, spin-polarised) on 16 vCPUs (AMD EPYC).", "r²SCAN+rVV10 relaxation (42 atoms, 9 k-points, 9 steps): 74 s on 16 vCPUs (Intel Xeon).", "r²SCAN+rVV10 single point with band energies, 2 runs (42 atoms, 9 k-points): 16 s (bands at 13 k-points) and 36 s (bands at 50 k-points) on 16 vCPUs (AMD EPYC).", "Together these used 48 vCPU-minutes."]}}